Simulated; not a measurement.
{"formula": "Sr4Ti4O11", "space_group": "Amm2", "property": "orbital make-up of the electronic states", "method": {"name": "r²SCAN+U (U = 1.4 eV on Ti), with Löwdin's projections of the states", "program": "our DFT code", "known_error": "In our tests on eleven compounds of Cr to Ni, VASP's U, which acts on other orbitals than our DFT code's, gave the d states 1 to 9 points more of the valence edge, in one made the lowest empty state another band's, and moved the d states' centre up by up to 0.4 eV and the anion's p down by up to 0.6 in the five where those were compared, while another choice of orbitals often changes a share by 10 to 60% of itself."}, "notes": ["Our DFT code projects the states on free atoms' orbitals, made orthogonal by Löwdin's method, and our own script averages over energy, so counts and shares are approximate.", "A shell's centre is the mean energy of the middle 80% of its filled states, over all its element's atoms, and its marks are the means around their 10% and 90% points. Its count includes its share of the bonds, so a formally empty shell has one too.", "What a shell has below the lowest energy that is counted, as in the 2s bands of N, O and F, is left out, so its count can be short.", "Energies are from the Fermi level, and states are counted down to −12 eV. A shell may have gaps between its marks, so its centre is a mean and needn't be a level. Weight in a distant band can pull a mark far out, and the centre too.", "The U lowers the filled states of the shell that it acts on and raises the empty ones, so these figures depend on its size.", "Densities of states are of both spins, and are converged to about 5%, except beside narrow peaks and in dips. Those at the Fermi level are averaged over about 0.1 eV, so beside a steep edge they take in its tail.", "The rest of the states lies in shells that aren't named, such as most elements' outer s, or in no orbital, as between the atoms. Most metals' empty p shells aren't projected on, so their neighbours' counts and shares take in part of that weight.", "The empty d shell of Sr is projected on for the shares, and not for the counts.", "The d shell of Sr is wide enough to take in part of the neighbours' states, so its weight at the Fermi level can be too high.", "The remaining notes are on the crystal's structure and ground state.", "r²SCAN+U can choose the wrong magnetic order, or give one to a crystal that really has none."], "caution": "The crystal's structure or ground state is in some doubt; see the notes after the results.", "values": {"filled_shells": {"Ti 3d": {"electrons_per_atom": 2.1, "centre_eV": -5.54, "lower_mark_eV": -7.0, "upper_mark_eV": -0.8}, "O 2p": {"electrons_per_atom": 5.1, "centre_eV": -5.29, "lower_mark_eV": -6.9, "upper_mark_eV": -3.7}}, "states_at_the_fermi_level_per_eV_per_atom": 0.17, "mean_states_per_eV_per_atom_in_ranges_from_the_fermi_level": {"−1.5 to 0 eV": 0.07, "−0.3 to 0 eV": 0.14, "0 to 0.3 eV": 0.27, "0 to 1.5 eV": 0.53}, "shares_at_the_fermi_level_percent": {"Ti 3d": 87, "O 2p": 7, "Sr 4d": 3, "the rest": 2}, "states_at_the_fermi_level_per_eV_per_atom_of_its_element": {"Sr 4d": 0.028, "Ti 3d": 0.71, "O 2p": 0.022}}, "structure": {"cell": {"a": 7.867, "b": 7.846, "c": 7.842}, "sites": [["Sr", "4c", 0.2363, 0, 0], ["Sr", "4c", 0.2406, 0, 0.4989], ["Ti", "4d", 0, 0.2475, 0.7485], ["Ti", "4e", 0.5, 0.2365, 0.2488], ["O", "2a", 0, 0, 0.2543], ["O", "2a", 0, 0, 0.7388], ["O", "2b", 0.5, 0, 0.2048], ["O", "4d", 0, 0.2417, 0.9973], ["O", "4e", 0.5, 0.2209, 0.4926], ["O", "8f", 0.2543, 0.2398, 0.7468]], "relaxed_in": "r²SCAN+U (U = 1.4 eV on Ti)", "starting_structure": "a calculated one from the Open Quantum Materials Database"}, "ground_state": {"method": "r²SCAN+U", "program": "our DFT code", "energy_above_hull_meV_per_atom": 44, "magnetic_order": "ferromagnetic", "kind_of_order_is_decided_in_this_method": false}, "notes_on_the_results": {"notes": ["Within 1.5 eV of the Fermi level the density of states, per eV and atom and averaged over about 0.1 eV, is highest (0.89) at +1.30 eV. Unaveraged, it is under 0.002, as in a gap or a very light band, from about −2.94 to −1.49 eV.", "The remaining notes are on the crystal's structure and ground state.", "The crystal's relaxation began in space group P1 with 19 atoms in the primitive cell, and ended within 0.03 Å of the higher symmetry of space group Amm2.", "The lowest calculated mixture of competing phases rests on the fitted energy of Ti, with which that metal's compounds are usually off by 0.1 eV for each of its atoms, and seldom by over 0.3. Alloys and other metal-rich compounds of Ti are left out in r²SCAN+U, and one of them might lower the mixture.", "The magnetic order is undecided, since the lowest states are too close to rank with confidence.", "The electrons with a U may settle in several states, and this is the lowest that a search found in this cell.", "The crystal comes out as a metal with its U, which suits insulators: a U favours moments, and an order of charges or orbitals that would open a gap can be missed."]}, "run_times": {"this_property": ["Our DFT code, r²SCAN+U single point with density of states, 2 runs (19 atoms, 245 k-points, 1,296-point k-mesh for the density of states, spin-polarised): 4.4 to 4.7 min each on 16 vCPUs (AMD EPYC).", "Of these, the runs added for the analysis of the shells (methods run: r²SCAN+U) used 70 vCPU-minutes.", "Of these, the runs added for the analysis of the Fermi level (methods run: r²SCAN+U) used 75 vCPU-minutes.", "A calculation may also rest on runs that weren't added for it."]}}